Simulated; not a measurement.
{"reaction": "MnCp(CO)2(OH2) → MnCp(CO)2 + H2O", "what": "Loss of OH2 from aquadicarbonyl(cyclopentadienyl)manganese as a neutral molecule, in the gas", "ligands": {"Cp": "cyclopentadienyl", "CO": "carbonyl", "OH2": "aqua"}, "about": "Each species is calculated as one uncharged molecule in vacuum, in its lowest form found, whatever its form in a real solid, liquid or vapour. Molecules are chosen to fill series, and some have never been made.", "series": ["Loss of L from MnCp(CO)2L as a neutral molecule, in the gas"], "method": {"program": "The DFT code, in Gaussian basis sets, with all electrons and scalar relativity (X2C).", "structures": "Shapes, conformers and spins were searched with the learned potential OrbMol-v2. The lowest few of each spin were then relaxed in PBE0-D3(BJ), which also gave the harmonic vibrations. That used x2c-TZVPPall on C and H, and the energies' basis on other atoms.", "energies": "Single points on those structures, each with a search for lower electronic states, in x2c-TZVPPall (quadruple zeta from K on) with added diffuse functions, and with no counterpoise correction. Open shells are unrestricted, and so is a singlet where that lowers it. Each species has the spin that is lowest in ωB97M-V, which is the main method. ωB97M(2) is a double hybrid. Its second-order term can fail badly for a partly filled d shell, above all in the first row.", "CCSD(T)": "On restricted Hartree–Fock orbitals, in x2c-TZVPPall, plus MP2's change on going to x2c-QZVPPall with added diffuse functions. Hf to Hg instead have cc-pwCVTZ-PP and cc-pwCVQZ-PP, with core potentials. The valence is correlated, with any shells just under it, and the rest is frozen. It isn't extrapolated to a complete basis.", "thermal_terms": "An ideal gas at 1 bar, of rigid rotors with PBE0-D3(BJ)'s unscaled harmonic vibrations. The entropy of modes under about 100 cm⁻¹ is damped by Grimme's formula. Only one conformer counts, so entropies and free energies of floppy molecules are rough. All the methods share these terms, and the spin–orbit shift.", "charges_and_bond_orders": "Intrinsic charges and spin populations come from the DFT code's own form of intrinsic atomic orbitals, and bond orders are Wiberg–Mayer indices in similar orbitals.", "spin_orbit_coupling": "Only degenerate radicals' first-order lowering is counted, from their PBE0 orbitals, or for a free atom from the DFT code's built-in PBE atom."}, "check_against_measurements": "On 25 measured binding enthalpies of neutral ligands (mostly CO on transition metals, and amines and ethers on group 13), ωB97M-V is off by a mean of 13 kJ/mol (12%), and misses the marks that were set beforehand. Its changes between like molecules are 52% off, and 23 of the 27 clear ones have the right sign. The other methods' mean errors are PBE0-D3(BJ) 14% (a miss), r²SCAN-D4 17% (a miss), ωB97M(2) 27% (a miss), CCSD(T) 9.9% on 18. CCSD(T)'s leaves out 2 cases with a free Cu atom or opposed spins, withheld by a rule made after this check showed that such values can be far off.", "check_of_the_search": "Of 139 random reactions that were searched again, with 2.5 times the effort and other random starts, 0 of 263 species and 2 of 32 saddles came out over 4 kJ/mol lower. The largest fall in a barrier was 41 kJ/mol (13%). The reaction enthalpies moved by a mean of 0.1 kJ/mol (0.04%). That leaves out 1 whose repeat hadn't ended.", "doubts": ["Some of these results are doubtful; see the notes after them."], "products_less_reactants": {"enthalpy_at_298_K_kJ_per_mol": {"ωB97M-V": 54.1, "PBE0-D3(BJ)": 42.1, "r²SCAN-D4": 70.4, "ωB97M(2)": 134.8, "CCSD(T)": 81.3}, "agreement": "The 5 values agree on its sign. They span 93 kJ/mol, or 171% of ωB97M-V's.", "its_parts_kJ_per_mol": {"ωB97M-V electronic energy": 64.5, "spin–orbit shift": 0.0, "PBE0-D3(BJ) zero-point energy": -14.4, "heating to 298 K": 4.0}, "PBE0-D3(BJ)_entropy_at_298_K_J_per_mol_K": 163, "ωB97M-V_Gibbs_energy_at_1_bar_kJ_per_mol": {"298 K": 6, "500 K": -28, "700 K": -61}, "D3(BJ)_dispersion's_part_of_PBE0's_value_kJ_per_mol": 9.9}, "the_broken_bond_in_PBE0-D3(BJ)": {"ligand": "OH2", "distances_Å": {"Mn–O": 2.122}, "bond_order": 0.26, "relaxed_force_constant_N_per_m": 90, "ligand's_intrinsic_charge_e": 0.14, "ligand's_Bader_charge_e": 0.06, "electronic_energy_to_part_the_unrelaxed_fragments_kJ_per_mol": 100, "their_relaxation_afterwards_kJ_per_mol": {"the rest": -47, "the ligand": 0}}, "ceilings_on_the_rate": {"method": "A rough ceiling, as no path was searched: the equilibrium constant, times the rate at which the two products would rejoin if every collision of hard spheres 5 Å across did so, and at most kT/h. A barrier to rejoining, a change of spin or the need to line up makes the real rate lower, perhaps by powers of ten. It's the forward rate alone, in the high-pressure limit, so a small molecule at a reactor's pressure can be far slower, and a surface far faster. The rates aren't checked against measurements, and an error of 10 kJ/mol changes one 8-fold at 300 °C. The methods share their entropies, whose error can be tenfold too, and isn't in the spread.", "200 °C": {"log10_of_the_rate_per_s": {"ωB97M-V": 12.6, "PBE0-D3(BJ)": 13.0, "r²SCAN-D4": 10.8, "ωB97M(2)": 3.7, "CCSD(T)": 9.6}, "spread_across_methods_in_powers_of_ten": 9.3, "at the cap that kT/h sets": ["PBE0-D3(BJ)"], "in_ωB97M-V": {"set_by": "the products' parting", "ΔH_kJ_per_mol": 53, "log10_of_the_prefactor_of_exp(−ΔH/RT)_per_s": 18.4}}, "300 °C": {"log10_of_the_rate_per_s": {"ωB97M-V": 13.1, "PBE0-D3(BJ)": 13.1, "r²SCAN-D4": 12.1, "ωB97M(2)": 6.2, "CCSD(T)": 11.1}, "spread_across_methods_in_powers_of_ten": 6.9, "at the cap that kT/h sets": ["ωB97M-V", "PBE0-D3(BJ)"]}, "400 °C": {"log10_of_the_rate_per_s": {"ωB97M-V": 13.1, "PBE0-D3(BJ)": 13.1, "r²SCAN-D4": 13.0, "ωB97M(2)": 8.0, "CCSD(T)": 12.2}, "spread_across_methods_in_powers_of_ten": 5.1, "at the cap that kT/h sets": ["ωB97M-V", "PBE0-D3(BJ)"]}}, "species": [{"species": "MnCp(CO)2(OH2)", "name": "aquadicarbonyl(cyclopentadienyl)manganese", "formula": "C7H7MnO3", "spin": "singlet", "spins_tried": ["singlet", "triplet", "quintet"], "starts_relaxed": {"by the learned potential": 72, "by DFT, until clearly higher": 8}, "in_PBE0-D3(BJ)": {"bonds_to_the_centre": [{"ligand": "Cp", "count": 1, "binds": "by 5 of its 5 possible donor atoms", "distances_Å": {"Mn–C": [2.097, 2.097, 2.145, 2.145, 2.163]}, "sum_of_those_bonds'_orders": 1.34, "ligand's_intrinsic_charge_e": -0.36}, {"ligand": "CO", "count": 2, "distances_Å": {"Mn–C": 1.765}, "bond_order": 1.13, "relaxed_force_constant_N_per_m": 335, "ligand's_intrinsic_charge_e": -0.2}, {"ligand": "OH2", "count": 1, "distances_Å": {"Mn–O": 2.122}, "bond_order": 0.26, "relaxed_force_constant_N_per_m": 90, "ligand's_intrinsic_charge_e": 0.14}], "angles_degrees": {"C–Mn–C": [92], "C–Mn–Cp": [123], "C–Mn–O": [96], "Cp–Mn–O": [120]}, "centre's_charge_e": {"intrinsic": 0.63, "Bader": 0.98}, "dipole_moment_D": 3.74, "highest_filled_level_eV": -5.79, "orbital_gap_eV": 4.6, "zero_point_energy_kJ_per_mol": 336.9, "entropy_at_298_K_J_per_mol_K": 437, "strongest_harmonic_infrared_bands_[cm⁻¹,km/mol]": [[494, 215], [1635, 94], [1998, 1159], [2057, 958], [3949, 109]], "atoms_Å": "Mn 0.000 0.000 0.000; C 1.513 1.375 -0.466; C 1.330 1.326 0.933; C 0.001 1.762 1.223; C -0.614 2.074 -0.007; C 0.299 1.843 -1.056; H 2.416 1.116 -0.995; H 2.070 1.022 1.656; H -0.442 1.853 2.202; H -1.645 2.370 -0.131; H 0.121 2.006 -2.107; C 0.286 -1.186 1.275; O 0.555 -1.917 2.124; C 0.610 -1.095 -1.242; O 1.095 -1.764 -2.046; O -2.051 -0.466 -0.277; H -2.155 -0.968 -1.087; H -2.339 -1.043 0.432"}}, {"species": "MnCp(CO)2", "name": "dicarbonyl(cyclopentadienyl)manganese", "formula": "C7H5MnO2", "spin": "triplet", "⟨S²⟩_in_ωB97M-V": 2.038, "spins_tried": ["singlet", "triplet", "quintet"], "electronic_energies_of_other_low_spins_over_this_one_kJ_per_mol": {"broken-symmetry singlet (a mixture of spins, with ⟨S²⟩ = 0.27 in ωB97M-V)": {"ωB97M-V": 22.6, "PBE0-D3(BJ)": 28.7, "r²SCAN-D4": 14.8, "ωB97M(2)": -17.4}}, "starts_relaxed": {"by the learned potential": 78, "by DFT, until clearly higher": 3}, "in_PBE0-D3(BJ)": {"bonds_to_the_centre": [{"ligand": "Cp", "count": 1, "binds": "by 5 of its 5 possible donor atoms", "distances_Å": {"Mn–C": [2.129, 2.13, 2.175, 2.175, 2.177]}, "sum_of_those_bonds'_orders": 1.15, "ligand's_intrinsic_charge_e": -0.43}, {"ligand": "CO", "count": 1, "distances_Å": {"Mn–C": 1.814}, "bond_order": 0.99, "relaxed_force_constant_N_per_m": 247, "ligand's_intrinsic_charge_e": -0.15}, {"ligand": "CO", "count": 1, "distances_Å": {"Mn–C": 1.826}, "bond_order": 0.97, "relaxed_force_constant_N_per_m": 238, "ligand's_intrinsic_charge_e": -0.15}], "angles_degrees": {"C–Mn–C": [102], "C–Mn–Cp": [128, 129]}, "centre's_charge_e": {"intrinsic": 0.73, "Bader": 0.96}, "centre's_intrinsic_spin_population": 1.99, "dipole_moment_D": 2.12, "highest_filled_level_eV": -5.94, "orbital_gap_eV": 3.37, "zero_point_energy_kJ_per_mol": 265.8, "entropy_at_298_K_J_per_mol_K": 411, "strongest_harmonic_infrared_bands_[cm⁻¹,km/mol]": [[560, 95], [634, 60], [828, 60], [2018, 1912], [2112, 825]], "atoms_Å": "Mn 0.000 0.000 0.000; C -0.687 -1.581 1.326; C 0.251 -2.077 0.394; C 1.490 -1.394 0.613; C 1.300 -0.486 1.677; C -0.050 -0.577 2.096; H -1.722 -1.875 1.408; H 0.080 -2.856 -0.333; H 2.410 -1.571 0.079; H 2.036 0.197 2.072; H -0.509 0.004 2.881; C 0.334 -0.009 -1.783; O 0.580 -0.080 -2.898; C -0.917 1.564 0.215; O -1.496 2.531 0.409"}}, {"species": "H2O", "name": "water", "formula": "H2O", "smiles": "O", "spin": "singlet"}], "notes_on_the_results": {"doubts": ["ωB97M-V's reaction energy is 27 kJ/mol below CCSD(T)'s 92 (both electronic), so the main value is unsure.", "The reaction energy by ωB97M(2) lies 64 kJ/mol outside the range of ωB97M-V, PBE0-D3(BJ) and r²SCAN-D4. Either side may be wrong, as where one determinant describes a species badly.", "The methods disagree on the spin of MnCp(CO)2: the broken-symmetry singlet (a mixture of spins, with ⟨S²⟩ = 0.27 in ωB97M-V) is lower in ωB97M(2). Every value is for the triplet.", "CCSD(T) is unsure for MnCp(CO)2(OH2), whose T1 diagnostic is 0.040."]}, "run_times": ["search over shapes, conformers and spins, with the learned potential OrbMol-v2, 3 runs (3 to 18 atoms): 13 to 296 s each on 4 vCPUs (AMD EPYC).", "PBE0-D3(BJ) relaxations and vibrations, in the DFT code, 2 runs (15 to 18 atoms): 1,215 to 2,079 s each on 8 vCPUs (AMD EPYC).", "single points in four functionals, with PBE0's charges and bond orders, in the DFT code, 3 runs (15 to 18 atoms): 337 to 1,267 s each on 8 vCPUs (AMD EPYC).", "PBE0-D3(BJ) relaxations and vibrations, in the DFT code (3 atoms): 7 s on 4 vCPUs (AMD EPYC).", "single points in four functionals, with PBE0's charges and bond orders, in the DFT code (3 atoms): 13 s on 4 vCPUs (AMD EPYC).", "CCSD(T) in a triple-zeta basis, and MP2 in a quadruple-zeta one, in the DFT code (18 atoms): 996 s on 32 vCPUs (AMD EPYC).", "CCSD(T) in a triple-zeta basis, and MP2 in a quadruple-zeta one, in the DFT code (15 atoms): 142 s on one H200.", "CCSD(T) in a triple-zeta basis, and MP2 in a quadruple-zeta one, in the DFT code (3 atoms): 3 s on 4 vCPUs (AMD EPYC).", "PBE0-D3(BJ) single points of the two unrelaxed fragments, in the DFT code (15 atoms): 28 s on 8 vCPUs (AMD EPYC)."]}